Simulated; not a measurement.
{"formula": "SrBiO2I", "space_group": "Cmcm", "property": "relaxed structure and formation energy", "method": {"name": "r²SCAN", "program": "dft", "known_error": "On oxides and halides in our tests, it missed measured formation enthalpies by 0.07 eV per atom and volumes by 1% on average. Its competing phases and elements may have used one too. Put on one zero, their energies agreed within 0.13 meV per atom in nine of ten, but about one magnetic run in fifty ended in another state."}, "notes": ["A learned potential took the relaxation's first steps, and DFT finished it. No distortion of lower symmetry was looked for, except any that an order of spins or orbitals brings, so the crystal may be unstable against one.", "The values with spin–orbit coupling rest on a further run, with no atom moved. All the others leave it out. In our tests on four compounds of Pb, formation energies lay 0.12 eV per atom below measured enthalpies on average without the coupling, and 0.03 below with it.", "The hull is built from a list of measured and predicted phases of these elements, in the same method. Most of those were relaxed by a learned potential and then loosely by DFT, which in a few left the potential's cell as it was.", "Without spin–orbit coupling, which lowers free atoms of Tl, Pb, Bi and Po, the cohesive energy is too high.", "Our list of phases has no other structure of this formula, so none was compared.", "With spin–orbit coupling a gap in r²SCAN is usually too narrow, so it needn't be nearer the real one than the gap without."], "values": {"formation_energy_eV_per_atom": -2.019, "energy_above_hull_meV_per_atom": 0, "cohesive_energy_eV_per_atom": 4.22, "band_gap_eV": 3.34, "gap_is_direct": false, "least_direct_gap_eV": 3.76, "density_g_per_cm3": 6.49, "volume_Å3_per_atom": 23.32, "magnetic_order": "none", "formation_energy_with_spin_orbit_eV_per_atom": -1.931, "band_gap_with_spin_orbit_eV": 3.14, "least_direct_gap_with_spin_orbit_eV": 3.36, "dimensions_of_bonding": 3, "is_polar": false, "nearest_neighbours_Å": {"Bi–O": 2.22, "Sr–O": 2.5, "Sr–I": 3.55}, "neighbours": {"Sr": "4 O at 2.50 Å and 4 I (2 at 3.55 and 2 at 3.70 Å) [SrO₄I₄ square antiprism]", "Bi": "4 O at 2.22 Å [BiO₄, all to one side, with angles of 76, 81 and 126°]", "O": "2 Bi at 2.22 Å (104° apart) and 2 Sr at 2.50 Å", "I": "4 Sr (2 at 3.55 and 2 at 3.70 Å)"}, "shortest_distances_of_other_pairs_Å": {"Bi–Bi": 3.51, "Sr–Bi": 3.73, "Sr–Sr": 3.85}, "lowest_mixture_of_other_formulas": [{"formula": "Sr3BiO3I3", "space_group": "Pnma", "share_of_atoms": 0.571, "formation_energy_eV_per_atom": -2.223, "structure_is_by_analogy": true}, {"formula": "Bi3O4I", "space_group": "Pna2_1", "share_of_atoms": 0.229, "formation_energy_eV_per_atom": -1.241, "structure_is_by_analogy": true}, {"formula": "SrBi2O4", "space_group": "C2/m", "share_of_atoms": 0.2, "formation_energy_eV_per_atom": -1.855, "structure_is_from": "the Materials Project"}], "energy_above_that_mixture_meV_per_atom": -95}, "measured": ["Measured at an unlisted temperature: a = 5.872 Å, b = 13.534 Å and c = 5.736 Å (Charkin et al., Journal of Solid State Chemistry 175, 316, 2003; COD 1533335). The relaxed volume is 2.3% larger. In the measured cell, the relaxed fractional coordinates put every atom within 0.10 Å of its measured place. One Bi atom's 4 nearest O in the measured crystal lie at a mean of 2.27 Å, and in the relaxed one the same atoms lie at a mean of 2.22 Å. Either the calculation or the measurement may be at fault, since published coordinates are often much less sure than the cell.", "Measured: volume 22.80 Å³/atom (diffraction)."], "structure": {"cell": {"a": 5.906, "b": 13.7, "c": 5.765}, "sites": [["Sr", "4c", 0, 0.093, 0.25], ["Bi", "4c", 0, 0.427, 0.25], ["O", "8e", 0.27, 0, 0], ["I", "4c", 0, 0.7558, 0.25]], "relaxed_in": "r²SCAN", "before_relaxation": {"source": "a measured one from the Crystallography Open Database", "space_group": "Cmcm", "cell": {"a": 5.872, "b": 13.534, "c": 5.736}, "sites": [["Sr", "4c", 0, 0.095, 0.25], ["Bi", "4c", 0, 0.4261, 0.25], ["O", "8e", 0.253, 0, 0], ["I", "4c", 0, 0.7555, 0.25]]}}, "notes_on_the_results": {"notes": ["Through its 4 O and 4 I, Sr shares edges with 6 Sr and 2 Bi, and corners with 4 Sr and 4 Bi. Through its 4 O, Bi shares edges with 2 Sr and 2 Bi, and corners with 4 Sr.", "The formation energy is relative to fcc Sr (ferromagnetic in r²SCAN, unlike the real metal; the moments lower that metal by about 8 meV per Sr atom), rhombohedral Bi, O₂ molecules and solid I₂.", "The relaxed crystal is itself among the listed phases, one from the Materials Project, and the Materials Project or the COD lists a sample in its space group.", "No moments survive from a start with parallel spins.", "The band gap is indirect, from a point near k = (0.57, 0.06, 0) to the zone-boundary point k = (0, 1, 0). The least direct gap lies at a point near k = (0.07, 1, 0). Here k is in the reciprocal axes of the conventional cell.", "Without spin–orbit coupling, a wide gap in r²SCAN of an oxide of Bi is typically within about 10% of the measured edge of absorption."]}, "run_times": {"relaxation_and_ground_state": ["r²SCAN single point, 3 runs (10 atoms): from 7 s (36 k-points) to 13 s (160 k-points) on 4 vCPUs (AMD EPYC), summing to 28 s.", "r²SCAN relaxation (10 atoms, 36 k-points, 5 steps): 14 s on 4 vCPUs (AMD EPYC).", "r²SCAN single point with band energies, 3 runs (10 atoms, 36 k-points): from 8 s (bands at 11 k-points) to 19 s (bands at 73 k-points) on 4 vCPUs (AMD EPYC), summing to 40 s.", "r²SCAN+SOC single point with band energies, 2 runs (10 atoms, 36 k-points): 11 s (with a search for the band edges over many further k-points) and 12 s (bands at 12 k-points) on 16 vCPUs (AMD EPYC).", "Together these used 12 vCPU-minutes."]}}